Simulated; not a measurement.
{"formula": "Pd15AuIn4", "space_group": "P4/mmm", "property": "electric field gradients and quadrupole couplings", "method": {"name": "r²SCAN", "program": "our DFT code", "known_error": "These runs use's own PAW data, which differ from the ground state's."}, "notes": ["The gradients are for atoms at rest. Vzz is the tensor's principal value of largest size. A coupling is the size of eQVzz/h, for the isotope's tabulated quadrupole moment Q (Stone, IAEA, INDC(NDS)-0833, 2021). A site's number counts its element's sites in the structure's order.", "Spin–orbit coupling is left out, which can move the gradients at and beside Au and In. In our tests it moved some heavy elements' by next to nothing, and Bi's in Bi₂Se₃ by over half."], "caution": "Some of these results are doubtful; see the notes after them.", "values": {"sites": {"Pd1": {"Vzz_1e21_V_per_m2": 2.72, "asymmetry": 0.0, "isotope": "105Pd", "quadrupole_coupling_size_MHz": 43.4, "highest_NQR_line_MHz": 13.0}, "Pd2": {"Vzz_1e21_V_per_m2": -4.4, "asymmetry": 0.07, "isotope": "105Pd", "quadrupole_coupling_size_MHz": 70.1, "highest_NQR_line_MHz": 21.0}, "Pd3": {"Vzz_1e21_V_per_m2": -3.95, "asymmetry": 0.0, "isotope": "105Pd", "quadrupole_coupling_size_MHz": 63.0, "highest_NQR_line_MHz": 18.9}, "Pd4": {"Vzz_1e21_V_per_m2": -4.7, "asymmetry": 0.0, "isotope": "105Pd", "quadrupole_coupling_size_MHz": 75.1, "highest_NQR_line_MHz": 22.5}, "Pd5": {"Vzz_1e21_V_per_m2": -1.6, "asymmetry": 0.95, "isotope": "105Pd", "quadrupole_coupling_size_MHz": 25.6, "highest_NQR_line_MHz": 6.83}, "Pd6": {"Vzz_1e21_V_per_m2": -4.69, "asymmetry": 0.1, "isotope": "105Pd", "quadrupole_coupling_size_MHz": 74.8, "highest_NQR_line_MHz": 22.4}, "Au": {"Vzz_1e21_V_per_m2": 1.11, "asymmetry": 0.0, "Vzz_axis": "along c", "isotope": "197Au", "quadrupole_coupling_size_MHz": 14.7, "highest_NQR_line_MHz": 7.36}, "In1": {"Vzz_1e21_V_per_m2": -0.79, "asymmetry": 0.0, "isotope": "115In", "quadrupole_coupling_size_MHz": 14.7, "highest_NQR_line_MHz": 2.45}, "In2": {"Vzz_1e21_V_per_m2": null}}}, "structure": {"cell": {"a": 4, "c": 19.853}, "sites": [["Pd", "1a", 0, 0, 0], ["Pd", "2e", 0, 0.5, 0.5], ["Pd", "2g", 0, 0, 0.1977], ["Pd", "2g", 0, 0, 0.3989], ["Pd", "4i", 0, 0.5, 0.099], ["Pd", "4i", 0, 0.5, 0.2984], ["Au", "1c", 0.5, 0.5, 0], ["In", "2h", 0.5, 0.5, 0.1987], ["In", "2h", 0.5, 0.5, 0.3996]], "relaxed_in": "r²SCAN", "starting_structure": "a calculated one from the Alexandria database"}, "ground_state": {"method": "r²SCAN", "program": "our DFT code", "energy_above_hull_meV_per_atom": 23, "magnetic_order": "none"}, "notes_on_the_results": {"notes": ["In 10²¹ V/m², Vzz comes out as +0.08 (asymmetry 0.00) at In2. That isn't given as a value, since it changes much with the k-points.", "By Löwdin's projections in our DFT code, Au's d orbitals hold 9.68 electrons, and dxy + dx²−y² − (dxz + dyz)/2 − dz² is 0.00, with z along the axis of Vzz. These counts move charge from anions to cations, so they compare only between sites with like neighbours, and to about 0.03 electron. A positive imbalance makes Vzz more positive, but uneven p orbitals, which aren't counted, often outweigh it.", "The gradient at Pd1, Pd2, Pd3, Pd4, Pd5 and Pd6 is what is left of large parts that cancel. In our repeats of gradients over 0.3 × 10²¹ V/m² that passed our other checks, our DFT code's and VASP's sizes differed by over a quarter at 3 of 36 sites of Pd.", "The gradient at Au is less sure than the known error says. Those of linear gold(I) were 11 to 38% too small, and those of square-planar gold(III) up to 1.9 mm/s off, most of all where the measured one is near zero.", "At Pd1, Pd2, Pd3, Pd4, Pd5, Pd6 and In1, a coarser mesh of k-points may change the gradient by up to a quarter, or by 0.04 × 10²¹ V/m² where it is small.", "Where the asymmetry is near 1, Vzz's sign and axis say little."]}, "run_times": {"this_property": ["Our DFT code, r²SCAN single point with electric field gradients (20 atoms, 576 k-points): 4.3 min on 4 vCPUs (Intel Xeon).", "Our DFT code, r²SCAN single point with electric field gradients on a coarser k-mesh as a check (20 atoms, 324 k-points): 2.3 min on 4 vCPUs (Intel Xeon).", "Our DFT code, r²SCAN single point (20 atoms, 676 k-points): 59 s on 16 vCPUs (Intel Xeon).", "Together these used 42 vCPU-minutes."]}}